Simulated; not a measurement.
{"formula": "BaYCuFeO5", "space_group": "P4mm", "property": "spontaneous polarisation and its reversal", "method": {"name": "r²SCAN+U (U = 2.5 eV on Fe), with a search for a non-polar structure from which the Berry phase could be followed, at 0 K", "program": "The DFT code, with our own scripts for that search", "known_error": "The search can miss a real ferroelectric, as in our tests it did NaNO₂, which reverses by turning its groups."}, "notes": ["The remaining notes are on the crystal's structure and ground state.", "r²SCAN+U can choose the wrong magnetic order, or give one to a crystal that really has none."], "caution": "The crystal's structure or ground state is in some doubt; see the notes after the results.", "structure": {"cell": {"a": 3.859, "c": 7.779}, "sites": [["Ba", "1a", 0, 0, 0], ["Y", "1a", 0, 0, 0.4674], ["Cu", "1b", 0.5, 0.5, 0.2576], ["Fe", "1b", 0.5, 0.5, 0.7111], ["O", "1b", 0.5, 0.5, 0.949], ["O", "2c", 0.5, 0, 0.2803], ["O", "2c", 0.5, 0, 0.644]], "relaxed_in": "r²SCAN+U (U = 2.5 eV on Fe)", "starting_structure": "a calculated one from the Materials Project"}, "values": {"spontaneous_polarisation_μC_per_cm2": null, "switching_barrier_upper_bound_meV_per_atom": null, "polar_well_depth_upper_bound_meV_per_atom": null, "ideal_switching_field_upper_bound_MV_per_cm": null}, "ground_state": {"method": "r²SCAN+U", "program": "dft", "energy_above_hull_meV_per_atom": 0, "magnetic_order": "antiferromagnetic"}, "notes_on_the_results": {"notes": ["No polarisation is given. It would be the change from a non-polar structure that lies halfway between the crystal and a copy with its whole polarisation reversed. No such structure was found in the crystal's own cell that the atoms could reach by moving directly, without colliding. A non-polar structure that leads to no such copy may still lie nearby. Each atom is taken straight to a nearby place of its kind in the reversed copy, so routes on which a group turns far, and most on which layers slide, aren't tried. Nor are those in which spins turn over, or electrons hop between atoms.", "The remaining notes are on the crystal's structure and ground state.", "The crystal has moments on Cu, which has no U, and in our tests on such compounds the gap in r²SCAN+U was typically a third of HSE06's."]}}